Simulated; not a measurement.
{"formula": "Ag9ZnIn2", "space_group": "P4/mmm", "property": "relaxed structure and formation energy", "method": {"name": "r²SCAN", "program": "dft", "known_error": "On alloys and other crystals with few anions or none in our tests, it missed measured formation enthalpies by 0.05 eV per atom and volumes by 1.5% on average. Its competing phases and elements may have used any of our builds. Put on one zero, their energies agreed within 0.13 meV per atom in nine of ten, but about one magnetic run in fifty ended in another state."}, "notes": ["A learned potential took the relaxation's first steps, and DFT finished it. No distortion of lower symmetry was looked for, except any that an order of spins or orbitals brings, so the crystal may be unstable against one.", "The hull is built from a list of measured and predicted phases of these elements, in the same method. Most of those were relaxed by a learned potential and then loosely by DFT, which in a few left the potential's cell as it was.", "In our tests the cohesive energies of 22 transition metals missed by 0.4 eV per atom on average, and a compound carries its elements' errors in proportion.", "The states at the Fermi level are averaged over about 0.1 eV.", "A label such as Ag1 counts that element's sites, in the structure's order.", "The formation energy is relative to fcc Ag, hcp Zn and tetragonal In.", "Our list of phases has no other structure of this formula, so none was compared."], "structure": {"cell": {"a": 4.171, "c": 12.234}, "sites": [["Ag", "1a", 0, 0, 0], ["Ag", "2e", 0, 0.5, 0.5], ["Ag", "2g", 0, 0, 0.3277], ["Ag", "4i", 0, 0.5, 0.1569], ["Zn", "1c", 0.5, 0.5, 0], ["In", "2h", 0.5, 0.5, 0.3289]], "relaxed_in": "r²SCAN", "before_relaxation": {"source": "a calculated one from the Alexandria database", "space_group": "P4/mmm", "cell": {"a": 4.196, "c": 12.472}, "sites": [["Ag", "1a", 0, 0, 0], ["Ag", "2e", 0, 0.5, 0.5], ["Ag", "2g", 0, 0, 0.3289], ["Ag", "4i", 0, 0.5, 0.1573], ["Zn", "1c", 0.5, 0.5, 0], ["In", "2h", 0.5, 0.5, 0.3287]]}}, "values": {"formation_energy_eV_per_atom": -0.029, "energy_above_hull_meV_per_atom": 17, "cohesive_energy_eV_per_atom": 2.7, "band_gap_eV": 0.0, "states_at_fermi_level_per_eV_per_atom": 0.25, "unenhanced_sommerfeld_coefficient_mJ_per_K2_per_mol_of_atoms": 0.58, "density_g_per_cm3": 9.88, "volume_Å3_per_atom": 17.74, "magnetic_order": "none", "dimensions_of_bonding": 3, "is_polar": false, "nearest_neighbours_Å": {"Ag–Ag": 2.83, "Ag–Zn": 2.83, "Ag–In": 2.95}, "neighbours": {"Ag1": "8 Ag at 2.83 Å and 4 Zn at 2.95 Å [cuboctahedron]", "Ag2": "8 Ag (4 at 2.95 and 4 at 2.97 Å) and 4 In at 2.96 Å [cuboctahedron]", "Ag3": "4 In at 2.95 Å and 8 Ag (4 at 2.95 and 4 at 2.97 Å) [cuboctahedron]", "Ag4": "8 Ag (2 at 2.83 and 6 at 2.95 Å), 2 Zn at 2.83 Å and 2 In at 2.96 Å [cuboctahedron]", "Zn": "12 Ag (8 at 2.83 and 4 at 2.95 Å) [cuboctahedron]", "In": "12 Ag (4 at 2.95 and 8 at 2.96 Å) [cuboctahedron]"}, "lowest_mixture_of_other_formulas": [{"formula": "Ag3In", "space_group": "Pmmn", "share_of_atoms": 0.5, "formation_energy_eV_per_atom": -0.054, "structure_is_by_analogy": true}, {"formula": "Ag5In", "space_group": "C2/m", "share_of_atoms": 0.25, "formation_energy_eV_per_atom": -0.04, "structure_is_from": "Alexandria"}, {"formula": "Ag2Zn", "space_group": "P-62m", "share_of_atoms": 0.25, "formation_energy_eV_per_atom": -0.038, "structure_is_from": "Alexandria"}], "energy_above_that_mixture_meV_per_atom": 17}, "notes_on_the_results": {"notes": ["The relaxed crystal is itself among the listed phases, one from Alexandria.", "No lower state came from starting with parallel spins."]}, "run_times": {"relaxation_and_ground_state": ["The learned potential PET-MAD, first guess at the structure, which DFT may not use (12 atoms): 10 s on 4 vCPUs (Intel Xeon).", "r²SCAN single point, 5 runs (12 atoms): from 10 s (144 k-points, light settings) to 23 s (432 k-points) on 4 vCPUs (Intel Xeon), summing to 82 s.", "r²SCAN relaxation, 2 runs (12 atoms): 9 s (243 k-points, 6 steps) and 12 s (432 k-points, 5 steps) on 16 vCPUs (AMD EPYC).", "r²SCAN single point with band energies (12 atoms, 196 k-points, bands at 121 k-points): 11 s on 16 vCPUs (AMD EPYC).", "Together these used 15 vCPU-minutes."]}}